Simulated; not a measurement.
{"material": "amorphous Si₇₇Y₁₈Ca₅ oxynitride with 43% N", "nominal_atomic_percent": {"Ca": 1.98, "N": 26.01, "O": 34.48, "Si": 30.42, "Y": 7.11}, "how_its_cells_were_made": "The learned potential PET-MAD-S 1.6 cooled 6 melts of about 99 atoms (starting temperature 3600 to 4300 K) at 79 to 95 K/ps, with its pressure corrected to DFT's, to 45% of their starting temperature, and then to 300 K in a few ps. VASP, in r²SCAN+rVV10 without spin, then relaxed each glass's atoms and volume at 0 K. Springs kept the hot anions from pairing. So fast a quench leaves more disorder than a real glass has, and the composition may really crystallise or unmix.", "cell": "Number 5 of 6. One cell's values scatter about the glass's.", "atoms_in_the_cell": {"Ca": 2, "N": 27, "O": 36, "Si": 32, "Y": 7}, "structure": {"method": "A learned potential's quench, last relaxed in r²SCAN+rVV10 by our DFT code.", "cubic_cell_side_angstrom": 10.992, "positions_angstrom": {"Ca": [[7.95, 3.27, 8.87], [1.74, 4.34, 1.69]], "N": [[10.71, 4.93, 6.72], [5.47, 10.59, 8.42], [1.72, 2.97, 6.77], [10.21, 1.28, 3.63], [4.35, 5.11, 3.49], [5.97, 5.49, 8.0], [6.23, 7.18, 2.08], [4.22, 6.49, 10.09], [8.74, 9.15, 8.07], [10.79, 9.39, 3.59], [6.4, 8.06, 6.43], [7.74, 0.86, 5.07], [4.48, 9.51, 1.99], [6.05, 2.91, 4.18], [10.52, 10.98, 1.2], [8.68, 9.2, 5.29], [8.4, 6.67, 6.81], [6.7, 4.78, 2.36], [1.04, 3.58, 3.98], [6.55, 5.62, 5.06], [6.37, 9.45, 3.85], [6.93, 3.11, 6.6], [4.53, 7.51, 4.18], [8.5, 3.48, 4.14], [8.64, 6.19, 0.83], [0.2, 7.66, 5.36], [9.12, 6.93, 3.67]], "O": [[0.43, 4.15, 10.69], [4.65, 0.5, 10.94], [1.12, 2.05, 1.81], [1.87, 1.3, 4.35], [7.13, 2.24, 1.7], [1.88, 6.53, 10.58], [0.01, 5.92, 1.99], [3.64, 3.12, 5.07], [0.48, 9.76, 8.36], [2.92, 10.94, 7.62], [0.85, 1.52, 10.32], [7.1, 0.85, 10.0], [9.32, 2.44, 10.69], [5.05, 1.19, 6.3], [2.63, 4.91, 8.5], [3.39, 9.05, 10.6], [2.3, 10.93, 0.98], [3.29, 4.15, 0.02], [10.72, 7.14, 8.21], [10.01, 2.34, 6.12], [2.37, 8.92, 3.73], [3.85, 5.69, 6.25], [6.32, 5.06, 10.78], [2.46, 8.3, 7.47], [10.5, 2.85, 8.5], [6.99, 9.68, 0.93], [3.09, 7.31, 1.67], [4.47, 9.76, 5.84], [1.31, 10.08, 5.85], [9.15, 5.21, 8.99], [8.53, 10.51, 2.88], [6.71, 7.41, 9.96], [2.03, 6.11, 4.61], [5.16, 2.43, 9.26], [10.09, 8.42, 10.3], [4.01, 2.71, 2.33]], "Si": [[3.57, 8.34, 2.87], [5.86, 6.02, 3.4], [6.67, 6.35, 6.68], [10.25, 8.75, 8.74], [10.18, 10.72, 2.81], [3.23, 7.5, 0.03], [6.41, 1.79, 5.65], [9.51, 6.48, 2.17], [4.46, 10.79, 7.09], [1.06, 9.01, 4.68], [2.95, 5.34, 9.98], [4.45, 3.42, 3.68], [5.82, 6.17, 9.53], [9.67, 5.92, 7.63], [3.61, 6.05, 4.7], [7.14, 4.04, 5.21], [0.08, 3.26, 7.03], [5.45, 8.69, 5.14], [7.79, 10.27, 4.33], [6.16, 8.97, 2.13], [8.13, 8.4, 6.69], [3.73, 10.3, 0.64], [9.83, 8.23, 4.47], [0.74, 2.02, 3.39], [2.03, 2.74, 5.17], [1.79, 9.76, 7.37], [7.01, 5.94, 1.09], [7.25, 3.28, 2.9], [10.8, 2.78, 10.1], [9.17, 1.95, 4.8], [5.53, 0.85, 9.52], [0.93, 0.77, 0.76]], "Y": [[10.88, 5.48, 4.47], [5.1, 3.09, 0.53], [10.48, 6.21, 10.48], [7.14, 9.4, 9.58], [8.38, 0.73, 0.77], [4.18, 3.77, 7.34], [1.73, 6.42, 6.96]]}}, "density": {"method": "The volume that VASP's r²SCAN+rVV10 gave after the learned potential's quench.", "known_error": "It was 4% from the measured density (root mean square) in 45 oxide glasses and dense films.", "g_per_cm3": 3.19}, "thermal_conductivity": {"method": "Calculated by the harmonic theory of Allen and Feldman, in r²SCAN+rVV10 without spin, by our plane-wave PAW DFT code. That relaxed the cell's atoms again at its volume, to 0.003 eV/Å, and found its force constants by perturbation theory, at 500 eV and Γ. They were interpolated to 4×4×4 wavevectors, with the long-ranged forces of the Born charges. A mode's diffusivity sums its couplings to the others by the heat flux, and we gave that sum's delta function a Gaussian's standard deviation of 1.4 meV, which is four spacings of the lower half of the modes. The modes have Bose–Einstein statistics, and the structure is frozen at every temperature. Anharmonicity, the long free paths of sound waves, any electrons' heat and a film's interfaces are left out.", "known_error": "It usually reads low, and it failed its check on films. For about 55 bulk oxide glasses at room temperature, it gave a median 0.8 of the measured value, and 0.65 to 1.1 for eight in ten. About a quarter of those were measured as diffusivities, which we multiplied by our own heat capacities. For 19 oxide and nitride films the median was 0.8 too, but that range was 0.5 to 1.6, and it predicted the changes between one laboratory's films no better than assuming none. In–Zn and In–Ga–Zn oxides read 0.45 to 0.75, and no oxide of Hf or Zr could be checked. Other temperatures are nearly unchecked, and the cold values can be much lower still, as Si₃N₄'s was at 100 K.", "at_300_k_w_per_m_k": 0.853, "along_x_y_and_z_at_300_k_w_per_m_k": [0.907, 0.727, 0.927], "by_temperature_w_per_m_k": {"100 K": 0.389, "150 K": 0.564, "200 K": 0.69, "250 K": 0.783, "300 K": 0.853, "400 K": 0.949, "500 K": 1.01, "600 K": 1.05}}, "dielectric_response": {"method": "Perturbation theory in r²SCAN+rVV10 by our DFT code, on a shifted 2×2×2 mesh, with the ions' part from the harmonic modes at Γ. One soft mode can dominate that part in a cell.", "known_error": "These weren't themselves checked against measurements. In 356 oxide cells both constants were a median 2% above those of a method in VASP, whose static constant erred by about 25% against measured oxides. That one was 1.6 to 1.8 times too high for five of nine films with much La or Zr, and only 0.4 to 0.6 of the four highest measured constants, those of Nb₂O₅, SrTa₂O₆, LaLuO₃ and a bismuth borate.", "electronic_dielectric_constant": 3.26, "static_dielectric_constant": 8.98, "mean_born_charges_e": {"Ca": 2.51, "N": -2.23, "O": -1.94, "Si": 3.12, "Y": 3.63}}, "run_times": ["r²SCAN+rVV10 relaxation, perturbation theory with a field and Allen–Feldman sums in our DFT code (104 atoms): 527 s on 16 vCPUs (AMD EPYC)."]}